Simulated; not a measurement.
{"material": "amorphous SiO₂/largely crystalline HfO₂ with an oxide layer of 50% La and 50% W, at 10.9×10¹⁴ cations/cm²", "family": "thinner and thicker dipole layers between amorphous silica and largely crystalline hafnia", "design": {"dopant": "W", "codopant": "La", "share": 50, "cations": 12}, "added_cations_1e14_per_cm2": {"La": 5.44, "W": 5.44}, "method": "Learned potentials made this structure. NEP89 quenched the two films, and PET-MAD relaxed them, and then, with every mass set to 25 u, melted the middle of the stack at 5000 K, held it at 3200 K for 4.5 ps, cooled it to 1400 K in 9 ps and then to 100 K, and relaxed it. r²SCAN at 500 eV (PAW, Γ point, dipole correction) then relaxed it for up to 12 steps, towards 0.12 eV/Å. Atoms tagged 0 stayed where the potentials put them, and those tagged 2 moved as one body. The undoped stacks' and crystalline oxides' values were calculated beforehand in the DFT code, with the same PAW files. A threshold shift is the vacuum step of a blank, which is the same stack with a layer of HfO₂, less this stack's. The blank's layer has as many cations as this one. What HSE06 adds to the blank is taken from a blank with eight. No cell was tested for whether bonds still join the silica to the hafnia.", "check_against_measurements": "At this dose the method failed its check. With La, Al and Y, mean shifts from the blank were 0.37 V off, where predicting no shift gives 0.29, though the three came out in the measured order. From the stack with no layer, which wasn't the check's zero, they were 0.20 V off. The measured values were interpolated or scaled from other doses, and the other elements and quantities are unchecked at this one. Measured with La alone, in other stacks: −55 mV for each 10¹⁴/cm² (Suarez-Segovia et al., IEEE Electron Device Letters), and −0.35 V from a cap of unknown dose (Sato et al., VLSI Symposium 2008). No measured shift was compared for W.", "limits": "There is no silicon channel, gate metal or fixed charge, and the layer was put at the interface by hand. The potentials have no explicit long-range electrostatics. PET-MAD's energies favour large dipoles more than r²SCAN's do, so it probably exaggerates differences between layers. The slab's free faces can set its gap. The melt's height is fixed by an assumed volume for each oxide, which the added thickness mostly repeats.", "note": "This is one small glass. Its step scatters from glass to glass by 0.6 to 1.2 V, depending on the layer, so only the mean of many is a prediction. A state's shares are as the DFT code divides it among the atoms, and another division would give other shares.", "zero_of_the_shifts": "The blank only adds HfO₂ to HfO₂, which should shift nothing, yet its vacuum step lies 0.41 ± 0.05 V from that of the stack with no layer, for an unknown cause. So the zero of these shifts is unsure by about that much, and those from the blank were mostly more negative than the measured ones.", "threshold_shift_of_all_cells_V": {"mean": -0.725, "standard_error": 0.071, "cells": 125, "mean_from_the_stack_with_no_layer": -0.318}, "r2SCAN": {"vacuum_step_hafnia_less_silica_eV": -0.674, "slab_gap_eV": 2.763, "highest_filled_state_shares": {"Si": 0.0, "O": 0.95, "Hf": 0.05, "W": 0.0, "La": 0.0}, "lowest_empty_state_shares": {"Si": 0.01, "O": 0.39, "Hf": 0.03, "W": 0.55, "La": 0.02}, "threshold_shift_V": -0.85, "largest_force_left_eV_per_angstrom": 0.356, "dopants": {"La": {"effective_coordination_number": 5.91, "oxygen_bond_angstrom": 2.451, "share_of_its_oxygens_on_Si": 0.24, "share_of_its_oxygens_on_Hf": 0.39}, "W": {"effective_coordination_number": 3.99, "oxygen_bond_angstrom": 1.79, "share_of_its_oxygens_on_Si": 0.12, "share_of_its_oxygens_on_Hf": 0.29}}, "Si_O_Si_bridges": 43, "oxygens_on_one_Si": 10, "O_O_bonds": 0}, "structure_from_the_learned_potentials": {"cell_angstrom": [10.5, 10.5, 32.0], "elements": "Si O O O O O O O O O Si Si O Si O O O O O Si O O Si Si Si O O Si O O O O O Si Si Si Si O O O Si O Si O O Si O Si O O O O O O O Si Si O O Si O Si Si O O Si O O O O O Si Hf Hf O Hf Hf O O O Hf O Hf O O O O O O O O O O O Hf Hf O O O O O O O O O O O Hf O O O Hf O Hf Hf O Hf O O Hf O Hf Hf O O Hf O O Hf O O Hf Hf O Hf O O O Hf O Hf O O Hf O O O W O W W O O La O O O La La O O O O O O La O O O W O O O O La O O O O O La W W", "tags": "010010000000111110100001100110100011110101010110101010110010011000011110111212122212222222211122112221121221121212111212122211122111212111121221111111111111111111111111111111111111111", "positions_angstrom": [[1.001, 0.464, 6.306], [1.334, 9.451, 10.0], [0.733, 9.462, 5.68], [10.414, 1.648, 5.965], [2.618, 7.342, 10.668], [9.079, 9.995, 8.644], [3.467, 5.588, 7.519], [7.79, 6.24, 5.318], [2.524, 7.428, 5.693], [0.857, 7.606, 7.631], [3.625, 1.691, 6.77], [9.263, 5.832, 5.901], [9.833, 2.234, 12.448], [2.144, 6.842, 12.146], [7.536, 2.853, 13.099], [2.667, 0.366, 15.356], [7.481, 0.267, 15.096], [1.061, 4.887, 7.868], [3.438, 9.338, 12.032], [0.24, 6.236, 8.261], [2.949, 3.075, 7.257], [9.174, 3.035, 7.998], [0.988, 7.881, 6.029], [8.884, 5.691, 10.579], [2.591, 4.009, 11.325], [4.939, 6.402, 5.37], [7.831, 2.153, 5.94], [0.544, 1.475, 11.677], [10.261, 6.251, 9.858], [4.55, 7.909, 7.45], [4.6, 1.304, 10.503], [6.599, 3.22, 7.998], [0.977, 0.293, 7.912], [2.572, 4.368, 8.131], [8.568, 3.047, 11.855], [0.154, 10.36, 9.208], [10.39, 5.981, 17.303], [7.318, 9.119, 10.505], [10.41, 6.859, 5.308], [5.763, 7.918, 12.351], [3.802, 6.824, 6.485], [7.976, 2.583, 10.415], [9.294, 2.764, 6.374], [7.982, 4.914, 9.5], [5.089, 1.95, 6.102], [6.677, 7.732, 11.014], [2.777, 4.272, 9.733], [7.906, 3.385, 8.975], [1.649, 2.666, 11.462], [3.947, 0.714, 8.003], [3.396, 7.034, 13.188], [9.305, 6.053, 7.525], [10.447, 1.086, 10.227], [6.349, 5.993, 7.48], [1.024, 5.003, 16.632], [4.345, 8.348, 13.01], [7.565, 9.588, 8.974], [6.233, 4.165, 5.543], [0.934, 7.775, 12.714], [6.339, 5.727, 5.874], [6.504, 0.295, 8.748], [4.878, 0.354, 9.263], [2.834, 8.955, 10.468], [2.498, 0.951, 5.858], [7.126, 8.416, 7.955], [6.422, 2.822, 6.411], [9.533, 4.225, 5.649], [9.167, 4.59, 11.788], [5.787, 7.111, 9.798], [3.864, 3.66, 12.18], [4.136, 9.388, 9.629], [5.906, 7.376, 8.185], [1.817, 3.831, 22.381], [8.853, 2.931, 22.579], [4.79, 9.782, 22.231], [8.832, 7.074, 26.263], [5.486, 7.902, 22.628], [1.828, 8.329, 24.678], [3.618, 7.284, 22.179], [1.832, 0.354, 24.873], [3.581, 9.741, 25.162], [5.331, 8.329, 24.68], [6.33, 0.462, 21.509], [0.084, 5.925, 26.686], [3.581, 3.118, 26.633], [8.831, 5.602, 24.877], [0.081, 8.364, 26.635], [5.329, 3.078, 24.677], [7.077, 3.117, 26.633], [7.08, 8.367, 26.638], [3.582, 0.678, 26.687], [9.262, 5.851, 16.084], [3.656, 4.187, 23.067], [9.841, 7.003, 21.774], [3.581, 4.489, 25.162], [0.081, 9.739, 25.165], [4.715, 3.559, 17.268], [7.257, 4.378, 23.005], [0.082, 3.116, 26.631], [7.08, 0.677, 26.692], [1.832, 3.079, 24.677], [0.219, 9.019, 20.35], [0.009, 4.15, 23.104], [3.582, 5.927, 26.689], [2.244, 9.594, 21.984], [8.83, 8.329, 24.68], [5.333, 0.353, 24.873], [0.685, 0.318, 21.421], [4.88, 2.001, 21.245], [5.33, 5.603, 24.874], [1.564, 2.182, 21.3], [7.081, 9.74, 25.167], [7.024, 1.937, 22.597], [1.833, 7.074, 26.26], [5.503, 3.482, 22.468], [9.002, 2.318, 17.594], [6.607, 8.801, 19.145], [8.83, 0.353, 24.878], [7.609, 7.259, 18.509], [5.332, 1.824, 26.26], [7.045, 9.613, 23.094], [8.831, 1.825, 26.262], [5.33, 7.074, 26.263], [7.079, 5.928, 26.687], [9.715, 1.183, 22.381], [1.197, 8.935, 18.609], [2.4, 7.699, 19.903], [0.082, 0.677, 26.687], [1.832, 1.826, 26.26], [1.756, 5.682, 21.562], [0.027, 9.302, 22.953], [3.672, 9.255, 20.592], [7.08, 4.49, 25.162], [10.125, 1.026, 19.681], [0.082, 4.49, 25.161], [9.232, 3.672, 20.749], [5.356, 4.992, 21.12], [7.241, 7.093, 22.286], [8.699, 8.541, 22.428], [1.834, 5.604, 24.87], [1.248, 7.708, 21.861], [3.577, 8.368, 26.632], [8.83, 3.078, 24.678], [3.667, 5.862, 20.486], [1.739, 5.261, 12.086], [4.429, 6.063, 18.533], [6.063, 0.328, 12.658], [10.327, 9.204, 13.418], [7.732, 9.485, 20.693], [5.6, 5.052, 17.605], [6.718, 1.323, 13.925], [6.235, 5.949, 16.184], [6.893, 4.502, 18.663], [0.074, 4.542, 14.665], [7.978, 6.802, 11.314], [5.216, 10.352, 19.676], [4.591, 0.636, 17.028], [3.947, 2.015, 19.07], [8.084, 5.649, 20.456], [5.295, 7.834, 20.384], [2.839, 4.075, 19.913], [2.437, 10.446, 19.466], [0.394, 10.377, 17.344], [1.89, 2.024, 17.469], [0.134, 10.266, 14.83], [3.729, 1.385, 12.575], [2.91, 8.85, 17.183], [9.226, 8.052, 14.226], [9.952, 5.386, 18.734], [1.197, 1.013, 16.136], [5.649, 8.718, 17.07], [1.288, 0.343, 12.52], [7.288, 1.559, 19.755], [4.542, 9.083, 14.473], [7.884, 7.781, 16.195], [7.997, 10.005, 17.922], [9.259, 9.945, 12.304], [5.215, 1.946, 14.568], [0.231, 7.556, 17.486], [0.478, 2.391, 15.199], [0.548, 3.432, 19.182], [8.606, 1.031, 18.704], [4.251, 9.595, 16.316]]}, "structure_after_r2SCAN": {"cell_angstrom": [10.5, 10.5, 32.0], "elements": "Si O O O O O O O O O Si Si O Si O O O O O Si O O Si Si Si O O Si O O O O O Si Si Si Si O O O Si O Si O O Si O Si O O O O O O O Si Si O O Si O Si Si O O Si O O O O O Si Hf Hf O Hf Hf O O O Hf O Hf O O O O O O O O O O O Hf Hf O O O O O O O O O O O Hf O O O Hf O Hf Hf O Hf O O Hf O Hf Hf O O Hf O O Hf O O Hf Hf O Hf O O O Hf O Hf O O Hf O O O W O W W O O La O O O La La O O O O O O La O O O W O O O O La O O O O O La W W", "tags": "010010000000111110100001100110100011110101010110101010110010011000011110111212122212222222211122112221121221121212111212122211122111212111121221111111111111111111111111111111111111111", "positions_angstrom": [[1.001, 0.464, 6.306], [1.338, 9.395, 9.947], [0.733, 9.462, 5.68], [10.414, 1.648, 5.965], [2.684, 7.294, 10.542], [9.079, 9.995, 8.644], [3.467, 5.588, 7.519], [7.79, 6.24, 5.318], [2.524, 7.428, 5.693], [0.857, 7.606, 7.631], [3.625, 1.691, 6.77], [9.263, 5.832, 5.901], [9.899, 2.202, 12.372], [2.225, 6.808, 12.032], [7.621, 2.776, 13.082], [2.745, 0.467, 15.098], [7.646, -0.079, 14.722], [1.061, 4.887, 7.868], [3.47, 9.297, 11.922], [0.24, 6.236, 8.261], [2.949, 3.075, 7.257], [9.174, 3.035, 7.998], [0.988, 7.881, 6.029], [8.904, 5.672, 10.571], [2.659, 3.974, 11.298], [4.939, 6.402, 5.37], [7.831, 2.153, 5.94], [0.614, 1.463, 11.597], [10.272, 6.25, 9.856], [4.55, 7.909, 7.45], [4.569, 1.293, 10.472], [6.599, 3.22, 7.998], [0.977, 0.293, 7.912], [2.572, 4.368, 8.131], [8.626, 3.008, 11.822], [0.157, 10.33, 9.192], [10.447, 6.182, 17.063], [7.348, 9.09, 10.489], [10.41, 6.859, 5.308], [5.828, 7.908, 12.332], [3.802, 6.824, 6.485], [7.995, 2.564, 10.396], [9.294, 2.764, 6.374], [7.988, 4.91, 9.497], [5.089, 1.95, 6.102], [6.715, 7.703, 10.992], [2.839, 4.26, 9.713], [7.906, 3.385, 8.975], [1.707, 2.653, 11.404], [3.947, 0.714, 8.003], [3.472, 6.992, 13.074], [9.305, 6.053, 7.525], [10.496, 1.095, 10.158], [6.349, 5.993, 7.48], [1.025, 5.089, 16.453], [4.377, 8.333, 12.913], [7.565, 9.588, 8.974], [6.233, 4.165, 5.543], [1.035, 7.764, 12.567], [6.339, 5.727, 5.874], [6.504, 0.295, 8.748], [4.882, 0.347, 9.249], [2.855, 8.918, 10.381], [2.498, 0.951, 5.858], [7.126, 8.416, 7.955], [6.422, 2.822, 6.411], [9.533, 4.225, 5.649], [9.198, 4.56, 11.767], [5.806, 7.086, 9.793], [3.914, 3.616, 12.172], [4.162, 9.366, 9.556], [5.906, 7.376, 8.185], [2.105, 4.054, 21.929], [9.093, 3.137, 22.195], [5.034, 10.04, 21.886], [9.107, 7.304, 25.855], [5.826, 8.197, 22.235], [2.103, 8.559, 24.271], [3.902, 7.611, 21.916], [2.106, 0.584, 24.466], [3.856, 9.971, 24.755], [5.606, 8.559, 24.273], [6.538, 0.736, 21.135], [0.359, 6.155, 26.279], [3.856, 3.348, 26.226], [9.106, 5.832, 24.469], [0.356, 8.594, 26.228], [5.604, 3.308, 24.27], [7.352, 3.347, 26.225], [7.355, 8.597, 26.23], [3.857, 0.908, 26.279], [9.29, 5.993, 15.896], [3.915, 4.417, 22.68], [10.228, 7.269, 21.717], [3.856, 4.72, 24.755], [0.356, 9.969, 24.757], [4.702, 3.722, 16.981], [7.529, 4.636, 22.574], [0.357, 3.346, 26.224], [7.355, 0.907, 26.284], [2.106, 3.309, 24.27], [0.177, 9.268, 20.126], [0.286, 4.288, 22.668], [3.857, 6.157, 26.282], [2.47, 9.878, 21.706], [9.105, 8.559, 24.273], [5.608, 0.583, 24.465], [0.895, 0.554, 21.025], [5.058, 2.26, 20.926], [5.605, 5.834, 24.466], [1.801, 2.367, 20.843], [7.356, 9.97, 24.759], [7.232, 2.189, 22.239], [2.108, 7.304, 25.853], [5.749, 3.74, 22.098], [9.099, 2.53, 17.22], [6.722, 9.065, 18.759], [9.105, 0.583, 24.47], [7.727, 7.516, 18.164], [5.607, 2.054, 25.853], [7.334, 9.832, 22.666], [9.106, 2.055, 25.855], [5.606, 7.304, 25.855], [7.354, 6.158, 26.279], [9.817, 1.343, 21.883], [1.246, 9.051, 18.444], [2.53, 7.94, 19.695], [0.357, 0.907, 26.28], [2.107, 2.056, 25.853], [2.074, 6.004, 21.45], [0.299, 9.653, 22.662], [3.838, 9.485, 20.297], [7.355, 4.72, 24.754], [10.25, 1.284, 19.302], [0.357, 4.72, 24.754], [9.354, 3.857, 20.352], [5.577, 5.28, 20.763], [7.571, 7.44, 21.726], [9.068, 8.882, 21.871], [2.109, 5.834, 24.463], [1.6, 7.962, 21.95], [3.852, 8.598, 26.225], [9.105, 3.309, 24.271], [3.841, 6.175, 20.244], [1.795, 5.236, 12.014], [4.452, 6.256, 18.226], [6.161, 0.331, 12.375], [10.403, 9.181, 13.236], [7.9, 9.836, 20.221], [5.579, 5.234, 17.261], [6.857, 1.14, 13.735], [6.173, 6.115, 15.806], [6.931, 4.746, 18.266], [0.034, 4.622, 14.499], [8.007, 6.774, 11.319], [5.323, 10.607, 19.357], [4.516, 0.799, 16.91], [3.985, 2.215, 18.854], [8.15, 5.825, 20.096], [5.431, 8.065, 20.006], [2.907, 4.379, 19.77], [2.459, 10.614, 19.219], [0.458, 10.516, 17.121], [1.97, 2.173, 17.161], [0.214, 10.234, 14.636], [3.762, 1.338, 12.568], [2.961, 8.982, 16.992], [9.32, 7.983, 13.976], [10.049, 5.653, 18.526], [1.255, 1.11, 15.906], [5.704, 8.938, 16.811], [1.377, 0.314, 12.387], [7.401, 1.849, 19.374], [4.562, 9.16, 14.294], [7.829, 7.913, 15.824], [8.043, 10.274, 17.516], [9.344, 9.957, 12.127], [5.377, 1.646, 14.515], [0.389, 7.723, 17.19], [0.486, 2.427, 14.939], [0.621, 3.644, 18.817], [8.713, 1.247, 18.352], [4.249, 9.787, 16.12]]}, "run_times": ["melt and quench of 2 cells with the learned potential PET-MAD, 64 runs (183 atoms): 2,870 to 6,989 s each on 4 vCPUs (AMD EPYC, Intel Xeon).", "r²SCAN relaxation, 127 runs (183 atoms): 169 to 1,057 s each on 16 vCPUs (AMD EPYC, Intel Xeon).", "HSE06 single point, 3 runs (183 atoms): 567 to 1,254 s each on 16 vCPUs (AMD EPYC, Intel Xeon)."]}